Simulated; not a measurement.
{"formula": "Ag4TeSe", "space_group": "Amm2", "property": "band gap", "method": {"name": "HSE06, without phonons or spin–orbit coupling, but for the values that name the coupling", "program": "dft", "known_error": "In our tests HSE06 closed several narrow gaps, of up to 0.3 eV, and an optical one of 0.75 eV. A zero can also be false where the real crystal has a lower symmetry."}, "notes": ["The calculation keeps the crystal's symmetry, so it could miss a gap that needs orbitals or charges to order, or atoms to pair.", "The remaining notes are on the crystal's structure and ground state.", "r²SCAN puts Cu's and Ag's filled d levels too high, so such a compound's gap is typically 0.6 to 1.1 eV too narrow, and can close."], "structure": {"cell": {"a": 6.393, "b": 7.078, "c": 6.038}, "sites": [["Ag", "8f", 0.2612, 0.203, 0], ["Te", "2a", 0, 0, 0.3093], ["Se", "2b", 0.5, 0, 0.7032]], "relaxed_in": "r²SCAN", "starting_structure": "a calculated one from the Alexandria database"}, "values": {"band_gap_eV": 0.0, "band_gap_with_spin_orbit_eV": 0.0}, "ground_state": {"method": "r²SCAN", "program": "dft", "energy_above_hull_meV_per_atom": 30, "band_gap_eV": 0.0, "band_gap_with_spin_orbit_eV": 0.0, "magnetic_order": "none"}, "notes_on_the_results": {"notes": ["The bands touch, cross or nearly do, so any gap is under 0.05 eV.", "The band edges aren't followed once the gap has closed, so how far the bands overlap or have crossed is unknown.", "When HSE06 is made self-consistent with spin–orbit coupling, any gap is still under 0.05 eV."]}, "run_times": {"this_property": ["HSE06 single point with band energies (6 atoms, 108 k-points, bands at 1 k-point): 49 s on 16 vCPUs (AMD EPYC).", "HSE06 single point (6 atoms, 108 k-points): 33 s on 16 vCPUs (AMD EPYC).", "HSE06+SOC single point with band energies, 3 runs (6 atoms, 108 k-points): from 4.2 min (bands at 1 k-point) to 6.9 min (bands at 15 k-points) on 16 vCPUs, summing to 17 min.", "Together these used 4.8 vCPU-hours."]}}